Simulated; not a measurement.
{"property": "binding of a point defect to a dislocation", "host": "InP", "host_structure": "zinc-blende", "dislocation": "30° Shockley partial", "burgers_vector": "1/6⟨112⟩, 2.41 Å long", "line": "⟨110⟩", "glide_plane": "{111}", "core": "In core", "form": "glide set, with its core atoms paired along the line", "defect": "B in place of In", "series": ["Substitutes for In, and its vacancy, at the 30° Shockley partial (In core) in InP, by defect", "B in place of In at the dislocations of InP, by dislocation"], "definition": "The defect's energy in the perfect crystal less that at its best place found at the core, each over the same cell without it, so that a positive value means attraction. The defect is defined by the atoms added and removed, and may take any shape. The main value has the Fermi level 65% of the way up each method's own gap, which is about as near to the middle as the clean cores stay neutral in HSE06, and on each side the charge that HSE06 makes stable there, among those found. The cores' own bands keep their filling.", "cell": "A periodic cell of 576 atoms, 16.7 Å long along the line, has two straight dislocations of opposite sign, joined by a ribbon of intrinsic stacking fault. Each lies 20 Å from the nearest other, and the cell was strained to cancel its mean stress, except along the line. The two cores are chemically unlike, and can carry opposite charges, which shifts each one's electrostatic potential. One dislocation takes the defect.", "method": "Plane-wave PAW DFT in our DFT code, at 0 K, with no vibrations or spin–orbit coupling. Every run has a cutoff of 330 eV (the middle of its fade, and below the program's default for many elements) and Gaussian smearing of 0.01 eV. r²SCAN relaxed the structures, at its own lattice. The values in HSE06 and a dielectric-dependent r²SCAN hybrid (10.3% exact exchange, which is 1/ε∞ in r²SCAN) are single points on those. Each supercell's energy follows our DFT code's search for lower electronic states, magnetic ones included. The reference is a perfect supercell of 576 atoms with the same length along the line. Forces are under 0.02 eV/Å, at the k-point (¼, ¼, ¼). Charged cells have Kumagai and Oba's correction, with r²SCAN's static permittivity (a mean of 12.7), and the two cells are aligned by the potential at the atoms farthest from the cores. A charge counts only where our own test finds its carriers bound to the defect, and not spread through the cell or along a core. A carrier that only a hybrid's own relaxation would trap is missed.", "search": "At the core the learned potential PET-MAD made 62 relaxations, from unlike sites and from random leaps. At each charge of the main search another learned potential relaxed 41 starts. DFT relaxed 20 structures: the lowest of those and some sites picked for their strain or bonding, and at other charges its own lowest and some with a bond opened. The perfect crystal was searched likewise, with 4 in DFT.", "known_errors": "This kind of calculation missed its small check against measurements. In Si, r²SCAN binds neutral O 44% and neutral B 90% more strongly than measured, and neutral Au 53% more weakly, though measurements average over sites. A weaker check of sites, mostly against images of nitride alloys, passed with 9 of 10: in eight cases in GaN, AlN and diamond (four from one experiment) r²SCAN puts the solute on the observed side of the core, as its size alone would, and in GaN it picks the dislocation that gathers more Al, but not the one that gathers more Mg. Binding energies in other hosts, and the charge levels, are unchecked. In 15 repeats, a cell with 1.8 times the atoms changed r²SCAN's binding by 0.025 eV (3%) on average, and by up to 0.08 eV (20%) for a charged dopant in GaAs. In 5, a longer line changed it by 0.016 eV (1%) on average. In 29 random cases, two searches from different seeds, one twice as wide and neither with exchanges of atoms, gave main values within 0.05 eV in 25. For a vacancy and an interstitial in SiC they differed by 0.6 and 0.7 eV (19 and 66%). In 6 cases the energy at some charge differed by over 0.1 eV, so the other charges and the levels are less sure. On 67 bindings in 14 semiconductors, r²SCAN in VASP differed by 0.024 eV (2%) on average, and at most by 0.18 eV (43%), for Cu in InP. That leaves out five in which VASP ended in another spin state, and those in which it gave no value. In 58 tests of r²SCAN, PBEsol and RPBE on small cells, these settings gave forces within 0.5% of those at 600 eV with the default cores.", "doubts": ["A charged defect's binding here includes the electrostatic potential of a charged line, which depends on the distance to the other core, and in a real crystal on its screening."], "charge": {"at_the_core": 2, "in_the_perfect_crystal": 0}, "binding_energy_eV": {"r²SCAN": 0.51, "HSE06": 0.58, "dielectric-dependent r²SCAN hybrid": 0.45}, "agreement": "All find attraction. They span 0.13 eV, or 25% of their mean size.", "by_charge": {"+3": {"r²SCAN at the core": "3 P at 1.95–1.96 Å, 1.0 μB, but not stable while the clean core is neutral, so the core itself may hold these carriers", "r²SCAN in the perfect crystal": "not calculated"}, "+2": {"r²SCAN at the core": "3 P at 1.95–1.96 Å, 0.0 μB", "r²SCAN in the perfect crystal": "leaves holes in a band"}, "+1": {"r²SCAN at the core": "4 P at 2.04–2.09 Å, 1.0 μB", "r²SCAN in the perfect crystal": "not calculated"}, "0": {"r²SCAN at the core": "3 P + 1 In at 2.01–2.47 Å, 0.0 μB", "r²SCAN in the perfect crystal": "4 P at 2.09 Å, 0.0 μB", "binding_eV": {"r²SCAN": 0.5, "HSE06": 0.5}}, "−2": {"r²SCAN at the core": "leaves electrons in a band", "r²SCAN in the perfect crystal": "leaves electrons in a band"}}, "charge_levels": {"about": "Transitions between the charges that count, in eV above the perfect crystal's valence edge, so with no shallow, hydrogen-like ones. HSE06 has only the charges that r²SCAN makes stable, or nearly so, in or near its gap, at the core or in the crystal. The core's are given only within the window in which the clean core stays neutral, as judged by the clean array's bands and by opening a bond to trap two carriers.", "r²SCAN": {"crystal's_gap": 1.03, "in_the_perfect_crystal": "none found", "window": [0.56, 1.01], "at_the_core": {"+2/0": 0.68}, "binding_eV_with_the_Fermi_level_at_the_window's_ends": [0.73, 0.5]}, "HSE06": {"crystal's_gap": 1.36, "in_the_perfect_crystal": "none found", "window": [0.83, 1.33], "at_the_core": {"+2/0": 0.92}, "binding_eV_with_the_Fermi_level_at_the_window's_ends": [0.69, 0.5]}}, "by_place": {"about": "r²SCAN's binding at each unlike place that it relaxed, with the charge 0 there and in the perfect crystal.", "columns": ["x from the core's middle (Å)", "y", "the clean site's volume (% over the crystal's)", "nearest atoms", "binding (eV)"], "rows": [[0.1, 0.8, 5.0, "3 P + 1 In at 2.01–2.47 Å", 0.5], [-1.1, 4.1, -4.1, "4 P at 2.05–2.09 Å", 0.49], [0.1, 0.8, 4.2, "3 P + 1 In at 2.01–2.47 Å", 0.44], [-1.1, 4.1, -1.8, "4 P at 2.04–2.10 Å", 0.41], [-10.2, -9.7, 0.1, "4 P at 2.08–2.10 Å", -0.02, "between the dislocations"], [0.1, 0.8, 5.0, "3 P at 1.94–1.95 Å", -0.32]]}, "structures_in_r²SCAN": {"about": "Of the main states. Atoms are given in Å from the guest, with z along the line, and at the core y normal to {111}. The crystal's nearest neighbours are 2.56 Å apart. A Löwdin charge depends on its basis, and suits only a comparison of the two places.", "clean_core": {"period_ang": 8.35, "in_8.35_ang_of_line": {"rings_of_3_4_5_or_7_atoms": {"5": 3}, "atoms_without_their_four_usual_neighbours": {"In bonded to 1 In and 3 P": 2}}, "shortest_and_longest_bonds_ang": {"In–P": [2.51, 2.65], "In–In": [2.8, 2.8]}, "least_and_greatest_bond_angle_deg": [89, 128]}, "at_the_core": {"ang_from_the_core's_middle": 0.9, "side": "the extra half-plane's (compressed)", "clean_site's_Voronoi_volume_percent_over_the_crystal's": 5.0, "clean_site's_neighbours": {"In": 1, "P": 3}, "electron's_potential_energy_at_the_clean_site_over_the_far_atoms'_eV": 0.58, "nearest_atoms": "3 P at 1.95–1.96 Å", "ang_off_its_site": 0.68, "host_atoms_that_moved_over_0.3_bonds": 0, "Lowdin_charge_e": -0.28, "moment_added_to_the_cell_muB": 0.0, "charge_correction_eV": 0.24, "atoms": ["B 0.00 0.00 0.00", "P 0.02 1.95 0.04", "P 1.67 -0.95 -0.39", "P -1.69 -0.93 0.38", "In 3.25 -0.21 1.63", "In -3.22 -0.23 -1.72", "In -1.15 3.09 -2.04", "In 2.35 3.09 -0.18", "In -1.19 3.09 2.07", "In -1.77 -3.57 0.74", "In 1.74 -3.59 -0.83", "In -3.29 -0.24 2.40", "In 3.27 -0.24 -2.43", "In 0.00 -0.07 4.22", "P -2.07 -1.11 -3.81", "P 2.16 -1.18 3.75", "P -3.53 2.28 -1.86"]}, "in_the_perfect_crystal": {"nearest_atoms": "4 P at 2.09 Å", "ang_off_its_site": 0.0, "host_atoms_that_moved_over_0.3_bonds": 0, "Lowdin_charge_e": -0.35, "moment_added_to_the_cell_muB": 0.0, "relaxation_volume_from_the_cell's_pressure_ang3": -37.3, "atoms": ["B 0.00 0.00 0.00", "P 0.00 2.09 0.00", "P -1.97 -0.70 0.00", "P 0.98 -0.70 1.71", "P 0.98 -0.70 -1.71", "In -1.16 3.27 2.02", "In -3.47 0.00 2.02", "In -1.16 3.27 -2.02", "In -3.47 0.00 -2.02", "In 2.33 3.28 0.00", "In 3.49 0.01 2.01", "In -2.31 -3.29 0.00", "In 1.16 -3.29 2.01", "In 1.16 -3.29 -2.01", "In 3.49 0.01 -2.01", "In -0.01 0.00 4.04", "In -0.01 0.00 -4.04"]}}, "run_times": ["r²SCAN relaxation of the host alone in the dipole's cell, with a search for lower electronic states, in our DFT code (576 atoms): 53 s on one H100.", "a search of a defect's sites and shapes, with the learned potential PET-MAD, 2 runs (576 atoms): 118 to 267 s each on 16 vCPUs (AMD EPYC, Intel Xeon).", "r²SCAN relaxation of the defect in the dipole's cell, with a search for lower electronic states, in our DFT code, 20 runs (576 atoms): 49 to 171 s each on one H100.", "relaxations with a learned potential, and not DFT, 8 runs (576 atoms): 4 to 8 s each on one shared H100.", "HSE06 single point of the defect in the dipole's cell, with a search for lower electronic states, in our DFT code, 4 runs (576 atoms): 116 to 123 s each on one H100.", "HSE06 single point of the host alone in the dipole's cell, with a search for lower electronic states, in our DFT code (576 atoms): 116 s on one H100.", "r²SCAN relaxation of carriers that the clean core traps, in the dipole's cell, with a search for lower electronic states, in our DFT code, 2 runs (576 atoms): 49 to 128 s each on one H200.", "HSE06 single point of carriers that the clean core traps, in the dipole's cell, with a search for lower electronic states, in our DFT code (576 atoms): 108 s on one H200.", "dielectric-dependent r²SCAN hybrid single point of the defect in the dipole's cell, with a search for lower electronic states, in our DFT code (576 atoms): 163 s on one H100.", "dielectric-dependent r²SCAN hybrid single point of the host alone in the dipole's cell, with a search for lower electronic states, in our DFT code (576 atoms): 146 s on one H200.", "r²SCAN relaxation of the host alone in the perfect supercell, with a search for lower electronic states, in our DFT code (576 atoms): 46 s on one H100.", "r²SCAN relaxation of the defect in the perfect supercell, with a search for lower electronic states, in our DFT code (576 atoms): 49 s on one H100.", "r²SCAN relaxation of the defect in the perfect supercell, with a search for lower electronic states, in our DFT code, 3 runs (576 atoms): 51 to 69 s each on one H200.", "HSE06 single point of the defect in the perfect supercell, with a search for lower electronic states, in our DFT code (576 atoms): 106 s on one H200.", "HSE06 single point of the host alone in the perfect supercell, with a search for lower electronic states, in our DFT code (576 atoms): 111 s on one H200.", "dielectric-dependent r²SCAN hybrid single point of the defect in the perfect supercell, with a search for lower electronic states, in our DFT code (576 atoms): 152 s on one H200.", "dielectric-dependent r²SCAN hybrid single point of the host alone in the perfect supercell, with a search for lower electronic states, in our DFT code (576 atoms): 148 s on one H200."]}